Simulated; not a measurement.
{"formula": "Si", "space_group": "C2/m", "property": "spin–orbit splittings at the band edges", "method": {"name": "r²SCAN with spin–orbit coupling", "program": "dft", "known_error": "In our tests on 11 semiconductors with no atom heavier than tellurium, r²SCAN's split-off energies were typically 5% under the measured ones (in Carrier and Wei, arXiv:cond-mat/0403409), while its gaps are usually too narrow, and its spin splittings have had only one test against measurement (Sakano et al., arXiv:1205.3005)."}, "notes": ["The bands, and so the gap, were made self-consistent with spin–orbit coupling, with no atom moved.", "The crystal has an inversion, which with time reversal keeps every level twofold, so no band's spins are split.", "Coordinates of k are in the reciprocal axes of the conventional cell."], "caution": "The crystal's structure or ground state is in some doubt; see the notes after the results.", "structure": {"cell": {"a": 13.846, "b": 3.847, "c": 6.338, "beta": 96.8}, "sites": [["Si", "4i", 0.0556, 0, 0.3743], ["Si", "4i", 0.2128, 0, 0.5575], ["Si", "4i", 0.273, 0, 0.9146], ["Si", "4i", 0.441, 0, 0.8465]], "relaxed_in": "r²SCAN", "starting_structure": "a calculated one from the Alexandria database"}, "values": {"r²SCAN_gap_without_the_coupling_eV": 0.42, "r²SCAN_gap_with_the_coupling_eV": 0.42, "valence_top_at": "Γ", "conduction_bottom_at": "zone-boundary point k = (1, 0, −0.5)", "valence_spin_splitting_meV": 0, "valence_spin_splitting_coefficient_α_eV_Å": 0, "conduction_spin_splitting_meV": 0, "conduction_spin_splitting_coefficient_α_eV_Å": 0}, "measured": ["Measured on Si (diamond structure, Fd-3m): band gap 1.12 eV.", "Measured on Si (diamond structure, Fd-3m): band gap 1.1 eV (0 K).", "Measured on Si (diamond, Fd-3m): band gap 1.14 eV."], "ground_state": {"method": "r²SCAN", "program": "dft", "energy_above_hull_meV_per_atom": 82, "magnetic_order": "none"}, "notes_on_the_results": {"notes": ["Without the coupling, neither edge is a threefold level that lies clear of the other bands, so no split-off energy is given.", "The remaining notes are on the crystal's structure and ground state.", "Another structure of this formula, a measured one (COD 4104917) in space group Fd-3m, lies 82 meV per atom below the crystal.", "In r²SCAN, a gap as narrow as this crystal's is often half the real one, or less."]}, "run_times": {"this_property": ["r²SCAN+SOC single point with band energies (8 atoms, 120 k-points, with a search for the band edges over many further k-points): 8 s on 16 vCPUs (AMD EPYC)."]}}